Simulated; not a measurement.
{"formula": "Nb4GaGeC2", "space_group": "P-6m2", "property": "Bader charges", "method": {"name": "r²SCAN, with Bader's analysis of the density", "program": "our DFT code", "known_error": "In our tests on over 100 crystals, our DFT code's and VASP's mean charges of an element differed by 0.01 e in the median, and by about 0.3 e at most, in perchlorates, where our DFT code's match a calculation with all the electrons."}, "notes": ["Sites are numbered by element in the order of the structure's list, and are given only where an element's atoms differ by 0.05 e or more.", "A Bader charge is not an oxidation state: in a salt it's usually smaller, and in an alloy it also counts how the atoms share the space.", "Our own script averages the atoms' charges, and gives any maximum of the density on a bond between two like atoms of a non-metal or metalloid to those atoms.", "Electrons between the atoms, as in an electride, count as an atom's unless the density has a maximum there."], "values": {"mean_charges_e": {"Nb": 1.34, "Ga": -0.71, "Ge": -0.9, "C": -1.86}, "charges_of_unlike_sites_e": {"Nb1": 1.37, "Nb2": 1.3}, "mean_basin_volumes_Å3": {"Nb": 13.3, "Ga": 19.7, "Ge": 19.4, "C": 11.4}}, "structure": {"cell": {"a": 3.202, "c": 12.979}, "sites": [["Nb", "2g", 0, 0, 0.3468], ["Nb", "2h", "1/3", "2/3", 0.1635], ["Ga", "1a", 0, 0, 0], ["Ge", "1d", "1/3", "2/3", 0.5], ["C", "2i", "2/3", "1/3", 0.2542]], "relaxed_in": "r²SCAN", "starting_structure": "a calculated one, made by putting other elements into a structure from the Materials Project or the Crystallography Open Database and relaxing it with the learned potential PET-OMat"}, "ground_state": {"method": "r²SCAN", "program": "our DFT code", "energy_above_hull_meV_per_atom": 16, "magnetic_order": "none"}, "run_times": {"this_property": ["Our DFT code, r²SCAN single point with Bader charges (8 atoms, 900 k-points): 27 s on 4 vCPUs (AMD EPYC)."]}}